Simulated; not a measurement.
{"formula": "ZrIrGe2", "space_group": "Immm", "property": "orbital make-up of the electronic states", "method": {"name": "r²SCAN, with Löwdin's projections of the states", "program": "our DFT code", "known_error": "In our tests on 61 crystals, our DFT code and VASP agreed within 0.05 eV on a centre and 1 point on a share nine times in ten, but another choice of orbitals often changes a share by 10 to 60% of itself, and typically moves a centre by 0.1 eV, or by 0.3 for an early metal's d and 0.7 for a metal's p."}, "notes": ["Our DFT code projects the states on free atoms' orbitals, made orthogonal by Löwdin's method, and our own script averages over energy, so counts and shares are approximate.", "A shell's centre is the mean energy of the middle 80% of its filled states, over all its element's atoms, and its marks are the means around their 10% and 90% points. Its count includes its share of the bonds, so a formally empty shell has one too.", "Energies are from the Fermi level, and states are counted down to −12 eV, or −17 for Zr 4d, Ge 4s and Ge 4p. A shell may have gaps between its marks, so its centre is a mean and needn't be a level. Weight in a distant band can pull a mark far out, and the centre too.", "Densities of states are of both spins, and are converged to about 5%, except beside narrow peaks and in dips. Those at the Fermi level are averaged over about 0.1 eV, so beside a steep edge they take in its tail.", "The rest of the states lies in shells that aren't named, such as most elements' outer s, or in no orbital, as between the atoms. Most metals' empty p shells aren't projected on, so their neighbours' counts and shares take in part of that weight.", "These states are calculated without spin–orbit coupling, which would split Ir 5d."], "structure": {"cell": {"a": 4.121, "b": 8.613, "c": 15.976}, "sites": [["Zr", "4g", 0, 0.2078, 0], ["Zr", "4i", 0, 0, 0.2021], ["Ir", "8l", 0, 0.2492, 0.3552], ["Ge", "4i", 0, 0, 0.4261], ["Ge", "4j", 0.5, 0, 0.0761], ["Ge", "8l", 0, 0.3461, 0.2043]], "relaxed_in": "r²SCAN", "starting_structure": "a calculated one from the Alexandria database"}, "values": {"filled_shells": {"Zr 4d": {"electrons_per_atom": 3.0, "centre_eV": -2.65, "lower_mark_eV": -7.3, "upper_mark_eV": -0.5}, "Ir 5d": {"electrons_per_atom": 8.1, "centre_eV": -3.67, "lower_mark_eV": -6.1, "upper_mark_eV": -1.6}, "Ge 4s": {"electrons_per_atom": 1.4, "centre_eV": -9.62, "lower_mark_eV": -11.8, "upper_mark_eV": -4.1}, "Ge 4p": {"electrons_per_atom": 2.8, "centre_eV": -4.17, "lower_mark_eV": -8.0, "upper_mark_eV": -1.3}}, "states_at_the_fermi_level_per_eV_per_atom": 0.32, "mean_states_per_eV_per_atom_in_ranges_from_the_fermi_level": {"−1.5 to 0 eV": 0.43, "−0.3 to 0 eV": 0.33, "0 to 0.3 eV": 0.28, "0 to 1.5 eV": 0.5}, "shares_at_the_fermi_level_percent": {"Zr 4d": 46, "Ge 4p": 23, "Ir 5d": 19, "Ge 4s": 3, "the rest": 9}, "states_at_the_fermi_level_per_eV_per_atom_of_its_element": {"Zr 4d": 0.58, "Ir 5d": 0.24, "Ge 4s": 0.021, "Ge 4p": 0.15}}, "ground_state": {"method": "r²SCAN", "program": "our DFT code", "energy_above_hull_meV_per_atom": 74, "magnetic_order": "none"}, "notes_on_the_results": {"notes": ["Within 1.5 eV of the Fermi level the density of states, per eV and atom and averaged over about 0.1 eV, is highest (0.82) at +1.40 eV. Within 1.5 eV of the Fermi level it is lowest (0.25) at +0.25 eV.", "The remaining notes are on the crystal's structure and ground state.", "The crystal's relaxation began in space group C2/m with 16 atoms in the primitive cell, and ended within 0.03 Å of the higher symmetry of space group Immm."]}, "run_times": {"this_property": ["Our DFT code, r²SCAN single point with density of states (16 atoms, 225 k-points, 1,377-point k-mesh for the density of states): 2.4 min on 16 vCPUs (Intel Xeon)."]}}